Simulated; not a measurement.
{"formula": "ThPSe", "space_group": "P4/nmm", "property": "Seebeck coefficient against doping and temperature", "of": {"carriers": "electrons"}, "method": {"name": "Boltzmann equation at a constant relaxation time, on HSE06's bands with spin–orbit coupling, as our own script fitted them to its levels and r²SCAN's", "program": "The DFT code and BoltzTraP2 26.3.1", "known_error": "In our tests on five undoped semimetals at 300 K, it had the wrong sign in two, and missed the measured coefficients by 8 to 79 μV/K, while it gave another, Fe₂VAl, a false gap of about 1 eV. In later tests with the DFT code on ScAs and WSi₂, whose bands overlap by over 1 eV, it had the right signs, and missed their small coefficients by up to 7 μV/K. Our only test on a doped crystal whose bands overlap by over 0.1 eV in r²SCAN was Cu₃SbSe₄, which is really a semiconductor, and there it missed measured coefficients by up to 370 μV/K."}, "notes": ["Each mass is that of one parabolic band with as many electrons and the same conductivity or Seebeck coefficient. Those are of the electrons alone, and count the undoped crystal's own among them.", "While one sign of carrier conducts, the coefficient depends on how the relaxation time changes with energy, and not on its length. The second set of values has scattering in proportion to the density of states, which in doped crystals missed measurements by more, nearly always falling short, and sometimes had the wrong sign. Among undoped semimetals it had the measured sign in CoSi, NbP, NbAs, TaAs and ScAs, but on r²SCAN's bands not in Fe₂VAl.", "Doping only moves the Fermi level in the static crystal's bands, which is crude at 10²¹ per cm³. Phonon drag and polarons are left out, and whether the crystal can be so doped or so heated isn't calculated.", "The remaining notes are on the crystal's structure and ground state.", "A real form can lie above another if it is made at high pressure or temperature. DFT can also misrank two forms, as r²SCAN puts rutile above anatase, and hcp Co above bcc."], "caution": "Some of these results are doubtful; see the notes after them.", "structure": {"origin_choice": 2, "cell": {"a": 4.094, "c": 8.398}, "sites": [["Th", "2c", 0.25, 0.25, 0.2504], ["P", "2a", 0.75, 0.25, 0], ["Se", "2c", 0.25, 0.25, 0.6311]], "relaxed_in": "r²SCAN", "starting_structure": "a calculated one from the Materials Project"}, "values": {"seebeck_coefficient_microvolt_per_K": null}, "ground_state": {"method": "r²SCAN", "program": "dft", "energy_above_hull_meV_per_atom": 53, "magnetic_order": "none"}, "notes_on_the_results": {"notes": ["The fit to HSE06's levels misses by more than our check allows. The interpolation misses further points by about 19 meV, which is more than our check allows. So the figures are only a guide, and aren't counted as this crystal's values.", "The bands are r²SCAN's, corrected by a fit to HSE06's own levels at 66 k-points. Near the edges the fit misses a point that is left out of it by about 57 meV, on average.", "The bands have an overlap of 3.78 eV, against an overlap of 2.98 eV in r²SCAN with spin–orbit coupling. A narrow gap or an overlap can change much with the method, and these results with it. HSE06 places f bands only roughly, so these results would be unreliable if the narrow f bands of Th lay near a band edge, which this calculation doesn't tell.", "Within 0.3 eV of their bottom, the conduction bands have minima at X (2 valleys). Valleys with a barrier of under 15 meV between them count as one.", "BoltzTraP2 interpolated the bands from 749 k-points that symmetry leaves distinct, and misses further points in and around the overlap by about 19 meV.", "If the real crystal has a gap, even HSE06 may leave it too narrow or closed, since the structure was relaxed without one, which can move the bonds that set it.", "The undoped crystal's own electrons and holes change the coefficient by 10 μV/K or more up to 10²⁰ per cm³ at 300 K, up to 10²¹ at 600 K and up to 10²¹ at 900 K, and the second set's often at heavier doping and lower temperature too. Those values, of which some even have their sign reversed, hang on the overlap, and on giving electrons and holes the same relaxation time.", "The undoped values hang on the overlap, and the coefficient above all on the assumption that electrons and holes have the same relaxation time. At 600 K the two sets disagree even in its sign, so the bands alone don't settle it.", "The values without an axis are for grains of all orientations side by side. It can conduct under 5% as well along c as it does at best, so the coefficient there is of little use, and a few carriers of the other sign can set it.", "The highest power factor is sought among the dopings of 10¹⁷ to 10²¹ per cm³ that give the coefficient the carriers' own sign, and leave the Fermi level within 0.5 eV of the overlap. At 600 and 900 K it is still rising at one of those limits. At 300, 600 and 900 K its coefficient is under 100 μV/K in size, so the carriers' own conduction of heat would leave a poor thermoelectric.", "The remaining notes are on the crystal's structure and ground state.", "The crystal lies 53 meV per atom above another structure of this formula, one from our own calculations in space group P2_1/c."]}, "run_times": {"this_property": ["r²SCAN+SOC single point with band energies, 10 runs (6 atoms, 384 k-points): from 7 s (bands at 12 k-points) to 31 s (bands at 130 k-points) on 16 vCPUs, summing to 2.9 min.", "Gaussian-process model of a hybrid's correction to the bands, 5 runs: 1 to 2 s each on 4 vCPUs (AMD EPYC), summing to 7 s.", "HSE06+SOC single point with band energies, 4 runs (6 atoms, 75 k-points, light settings): from 1.8 min (bands at 18 k-points) to 2.0 min (bands at 12 k-points) on 16 vCPUs (Intel Xeon), summing to 7.5 min.", "BoltzTraP2, band interpolation and Boltzmann transport (6 atoms, 16 bands, 749 irreducible k-points): 27 s on 4 vCPUs (AMD EPYC).", "BoltzTraP2, band interpolation and search for valleys (6 atoms, 16 bands, 749 irreducible k-points): 18 s on 4 vCPUs (AMD EPYC).", "Together these used 2.8 vCPU-hours."]}}